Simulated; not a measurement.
{"formula": "KFeTiS3", "space_group": "Cmcm", "property": "refractive index and optical absorption", "method": {"name": "r²SCAN by independent particles, moved to HSE06's gap, without excitons, local fields, phonons or spin–orbit coupling", "program": "dft", "known_error": "We have no test on magnets, and in our tests on 54 other crystals with direct gaps over 1.2 eV, it missed the refractive index measured below the gap by 3% on average."}, "notes": ["HSE06 can open a false gap in a magnetic chalcogenide, pnictide or intermetallic compound of V, Cr, Fe, Co or Ni that is really a metal, or make a real gap far too wide: in one of our tests three times the measured one.", "The onsets share the error of HSE06's gap. In our tests on 44 magnetic insulators of 3d metals, HSE06 missed the measured gap, mostly an edge of absorption, by 0.7 eV on average, and was usually too wide.", "The remaining notes are on the crystal's structure and ground state.", "r²SCAN's large moments can open a gap in a chalcogenide or pnictide of Fe, Co or Ni that is really a metal, as FeSe is, though a real gap may also be over twice as wide.", "r²SCAN can choose the wrong magnetic order, or give one to a crystal that really has none.", "r²SCAN puts the magnetic metals Cr, Fe and Co too low in energy beside many of their compounds, so this crystal's energy above the hull may be too high."], "caution": "Some of these results are doubtful; see the notes after them.", "values": {"refractive_index_at_long_wavelengths": 3.43, "electronic_permittivity": 12.4, "refractive_index_at_589_nm": 1.96, "refractive_index_at_589_nm_by_polarisation": {"along a": 2.16, "along b": 2.53, "along c": 1.19}, "birefringence_at_long_wavelengths": 1.919, "birefringence_at_589_nm": 1.341, "abbe_number": null, "onset_of_direct_absorption_at_1_per_μm_eV": 1.26, "onset_above_band_gap_eV": 0.22, "onset_of_direct_absorption_at_10_per_μm_eV": 1.3, "direct_absorption_at_589_nm_per_μm": 44, "efficiency_of_an_ideal_solar_cell_0.5_μm_thick_by_direct_absorption_percent": 26.2}, "structure": {"cell": {"a": 3.615, "b": 14.346, "c": 9.49}, "sites": [["K", "4c", 0, 0.2533, 0.25], ["Fe", "4c", 0, 0.5284, 0.25], ["Ti", "4a", 0, 0, 0], ["S", "4c", 0, 0.9335, 0.25], ["S", "8f", 0, 0.3847, 0.5532]], "relaxed_in": "r²SCAN", "starting_structure": "a calculated one from the Alexandria database"}, "ground_state": {"method": "r²SCAN", "program": "dft", "energy_above_hull_meV_per_atom": 3, "magnetic_order": "antiferromagnetic"}, "notes_on_the_results": {"notes": ["Every transition is moved up by 0.89 eV, which makes the least direct gap 1.07 eV, as in HSE06. The band gap in HSE06 is 1.05 eV, and without phonons nothing is absorbed between the two.", "The transition across r²SCAN's least direct gap is forbidden or nearly so: its Kane energy 2|p|²/m is under 0.01 eV. The first transition at that point whose mean Kane energy is 1 eV or more lies 1.83 eV higher.", "The polarisations' onsets lie close together: their spread, from where one reaches 1 per μm to where all do, is 0.01 eV.", "Up to 8 eV, the mean ε₂, smoothed by 0.1 eV, has 5 peaks, of which the lowest in energy and the most prominent are 27 at 1.5 eV, 6.5 at 3.6 eV, 5.4 at 5.7 eV and 5.2 at 7.6 eV.", "Light of 589 nm lies above the direct gap, so the index there is the real part of a complex one, which we haven't tested and which can change fast with the wavelength. The mean index doesn't rise from 656 nm to 486, where it is 3.02 and 2.47, so it has no Abbe number.", "The mean indices, the absorption, its onsets and the efficiency are from n and k averaged over the three principal polarisations, whose permittivities are the eigenvalues of the complex tensor. The electronic permittivity is the mean of those eigenvalues in the static limit, and so needn't be the mean index squared. At 589 nm the three polarisations have indices of 1.19, 2.17 and 2.53, and coefficients 4πk/λ of 69, 57 and 5.8 per μm. Where the polarisations differ much, a real film or powder can be far from their mean, depending on its grains' size and orientation. For the first polarisation, ε₁ is negative, and a flat face would reflect 69% of the light, so the coefficient says how fast light dies away inside the crystal, and not how much of a beam is absorbed. Strong transitions at lower photon energies push at least one polarisation's ε₁ near or below zero there. Local fields and those transitions' lifetimes would move and weaken that resonance, so the values at this wavelength are only rough.", "Sunlight (AM1.5G) offers 45.8 mA/cm² above the band gap of 1.05 eV, of which a film 500 nm thick on a mirror, with no reflection at its front, absorbs 37.9. With only the radiative loss of a perfect absorber with that gap, a film's efficiency would be 26.2%. That is as uncertain as the absorption near the edge.", "The shift exceeds the gap that it corrects, so the strength of the absorption near the edge is uncertain. Where that absorption is strong, the index is uncertain too, even at long wavelengths. In a magnet one shift for all transitions is crude, and those within an ion's own shell, which colour many such crystals, are missing."]}, "run_times": {"this_property": ["HSE06 single point with band energies (24 atoms, 20 k-points, bands at 10 k-points, spin-polarised): 81 s on 16 vCPUs (Intel Xeon).", "HSE06 single point with band energies (24 atoms, 20 k-points, bands at 10 k-points, spin-polarised): 77 s on 32 vCPUs (Intel Xeon).", "PBEsol+U single point, 2 runs (24 atoms, 6 k-points, spin-polarised): 10 to 19 s each on 4 vCPUs (Intel Xeon).", "PBEsol+U search for the lowest filling of the orbitals (24 atoms, 6 k-points, spin-polarised, light settings): 3.4 min on 4 vCPUs (Intel Xeon).", "r²SCAN single point with independent-particle optics (24 atoms, 90 k-points, 244 bands, k·p interpolation between the k-points, spin-polarised): 2.6 min on 16 vCPUs (Intel Xeon).", "r²SCAN single point with independent-particle optics (24 atoms, 90 k-points, 1 k-point for the optics, 70 empty bands, spin-polarised): 50 s on 16 vCPUs (Intel Xeon).", "Together these used 2.2 vCPU-hours."]}}